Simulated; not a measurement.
{"formula": "K3SbSeS3", "space_group": "R3c", "property": "effective masses", "method": {"name": "r²SCAN+rVV10 without spin–orbit coupling or phonons, as the bare bands' conductivity masses, averaged over each edge's carriers at 300 K", "program": "The DFT code and BoltzTraP2 26.3.1", "known_error": "In our tests against HSE06 with spin–orbit coupling, r²SCAN's mean masses were 8% off for the electrons of 12 semiconductors and 13% off for the holes of nine, which were mostly too light."}, "notes": ["A carrier's mass is the harmonic mean over directions.", "The distance to the next band is the least at one k-point, among the states within 0.1 eV of the edge.", "Spin–orbit coupling on its heavy atoms can change the masses markedly.", "Spin–orbit coupling splits a degenerate valence top, and can make the holes' density-of-states mass lighter.", "The remaining notes are on the crystal's structure and ground state.", "The gap in r²SCAN+rVV10 is typically 20 to 30% too narrow, by our tests."], "structure": {"cell": {"a": 11.052, "c": 13.24}, "sites": [["K", "18b", 0.0091, 0.4648, 0], ["Sb", "6a", 0, 0, 0.0052], ["Se", "6a", 0, 0, 0.1933], ["S", "18b", 0.1944, 0.4366, 0.6122]], "relaxed_in": "r²SCAN+rVV10", "starting_structure": "a calculated one, made by putting other elements into a structure from the Materials Project or the Crystallography Open Database and relaxing it with the learned potential PET-OMat"}, "values": {"electron_mass_mₑ": 1.1, "electron_masses_by_direction_mₑ": {"in the ab plane": 1.1, "along c": 1.1}, "electron_density_of_states_mass_mₑ": 1.0, "effective_density_of_conduction_states_at_300_K_per_cm3": 2.7e+19, "conduction_bottom_at": "Γ", "distance_to_the_next_conduction_band_eV": 0.06, "hole_mass_mₑ": 1.9, "hole_masses_by_direction_mₑ": {"in the ab plane": 2.9, "along c": 1.1}, "hole_density_of_states_mass_mₑ": 3.1, "effective_density_of_valence_states_at_300_K_per_cm3": 1.4e+20, "valence_top_at": "Γ", "distance_to_the_next_valence_band_eV": 0.0}, "ground_state": {"method": "r²SCAN+rVV10", "program": "dft", "energy_above_hull_meV_per_atom": 0, "magnetic_order": "none"}, "notes_on_the_results": {"notes": ["Two bands meet at the valence top, to within 5 meV."]}, "run_times": {"this_property": ["r²SCAN+rVV10 single point with band energies, 5 runs (16 atoms, 3×3×3 k-mesh): from 8 s (bands at 19 k-points) to 83 s (bands at 320 k-points) on 16 vCPUs, summing to 3.3 min.", "BoltzTraP2, band interpolation and Boltzmann transport (16 atoms, 8 bands, 238 irreducible k-points): 14 s on 4 vCPUs (Intel Xeon).", "Together these used 53 vCPU-minutes."]}}